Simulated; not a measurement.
{"formula": "LiMgVO4", "space_group": "Cmcm", "property": "relaxed structure and ground state", "method": {"name": "BLYP", "program": "dft", "in_general": "The crystal is relaxed with density functional theory in a plane-wave PAW code, using BLYP, a GGA functional, with spin. DFT starts from a learned potential's guess (PET-MAD or PET-OMat) where that lies near the starting structure, and from the starting structure too where the guess goes far. A few collinear magnetic orders are tried wherever a moment survives, and the relaxation keeps the starting symmetry unless such an order lowers it. All this is at 0 K, for perfectly ordered crystals, without zero-point energy, spin–orbit coupling, a Hubbard U or long-range dispersion forces."}, "values": {"volume_Å3_per_atom": 11.29, "density_g_per_cm3": 3.07, "formation_energy_eV_per_atom": -2.71, "band_gap_eV": 3.34, "least_direct_gap_eV": 3.49, "magnetic_order": "none"}, "structure": {"cell": {"a": 5.74, "b": 8.721, "c": 6.317}, "sites": [["Li", "4c", 0, 0.338, 0.25], ["Mg", "4a", 0, 0, 0], ["V", "4c", 0, 0.6455, 0.25], ["O", "8f", 0, 0.2414, 0.5306], ["O", "8g", 0.2442, 0.5212, 0.25]], "relaxed_in": "BLYP", "starting_structure": "a measured one from the Crystallography Open Database", "before_relaxation": {"space_group": "Cmcm", "cell": {"a": 5.628, "b": 8.612, "c": 6.238}, "sites": [["Li", "4c", 0, 0.3359, 0.25], ["Mg", "4a", 0, 0, 0], ["V", "4c", 0, 0.649, 0.25], ["O", "8f", 0, 0.2416, 0.5314], ["O", "8g", 0.2474, 0.5191, 0.25]]}}, "measured": ["Measured at 293 K: a = 5.628 Å, b = 8.612 Å and c = 6.238 Å (European Journal of Solid State and Inorganic Chemistry 25, 609, 1988; COD 4030193). The relaxed volume is 4.6% larger. In the measured cell, the relaxed fractional coordinates put every atom within 0.03 Å of its measured place."], "notes_on_the_results": {"notes": ["Relaxed LiMgVO₄: space group Cmcm, 14 atoms in the primitive cell, 11.29 Å³ per atom, 3.07 g/cm³", "Neighbours: Li has 4 O (2 at 1.96 and 2 at 2.13 Å) [LiO₄, with angles of 83, 109 and 129°]. Mg has 6 O (2 at 2.11 and 4 at 2.16 Å) [MgO₆ octahedron, angles 85 to 95°]. V has 4 O (2 at 1.70 and 2 at 1.77 Å) [VO₄ tetrahedron, angles 105 to 111°]. O1 has 1 V at 1.70 Å, 1 Li at 1.96 Å and 1 Mg at 2.11 Å. O2 has 1 V at 1.77 Å, 1 Li at 2.13 Å and 2 Mg at 2.16 Å. The shortest Li–V distance is 2.68 Å, Mg–Mg 3.16 Å, Li–Mg 3.34 Å and Mg–V 3.47 Å.", "Formation energy: −2.710 eV per atom, from bcc Li (space group Im-3m), hcp Mg (space group P6_3/mmc), bcc V (space group Im-3m) and O₂ molecules.", "Magnetism: no moments survive from a start with parallel spins.", "Band gap (BLYP): 3.34 eV, indirect, from the zone-boundary point k = (0, 1, 0) to Γ. The least direct gap is 3.49 eV, at the zone-boundary point k = (0, 1, 0). Here k is in the reciprocal axes of the conventional cell."]}, "run_times": {"this_calculation": ["BLYP single point, 2 runs (14 atoms): 7 s (60 k-points, spin-polarised) and 9 s (240 k-points) on 4 vCPUs (AMD EPYC).", "BLYP relaxation (14 atoms, 60 k-points, 7 steps): 9 s on 4 vCPUs (AMD EPYC).", "BLYP single point with band energies, 2 runs (14 atoms, 60 k-points): 5 s (bands at 8 k-points) and 7 s (bands at 91 k-points) on 4 vCPUs (AMD EPYC).", "Together these used 2.5 vCPU-minutes."]}}